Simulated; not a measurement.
{"material": "amorphous B₂Hf₂O₇ on SiGe₃", "family": "amorphous insulators on silicon, germanium and other cubic channels", "design": {"channel": "SiGe3", "host": "Hf", "guest": "B", "share": 0.5, "nitrogen": 0}, "what": "one cell of amorphous B₂Hf₂O₇", "formula": "Hf20B20O70", "method": "Quenched from the melt with the learned potential PET-MAD, which also gave the vibrations, and relaxed with its cell in r²SCAN (our DFT code). The gap with vibrations is from one snapshot, so its difference from the gap at rest is noisy. A gap is at Γ. It passes over one filled level for every 20 anions, and up to as many empty ones that are spread over fewer than ten atoms. The optical permittivity is from r²SCAN in VASP.", "check_against_measurements": {"summary": "This method failed its check, against internal photoemission from one group on 12 channels and photoemission from seven groups on silicon. Between channels, a change in the insulator's conduction edge over the channel's valence edge was 0.68 eV off (root mean square), where 0.5 was allowed and predicting no change gives 0.70. A change of insulator was 0.69 eV off for electrons, against 0.64, and 0.87 for holes, against 0.92. Without silica, both were about twice as far off as predicting no change. Against internal photoemission, the conduction edges of insulators other than silica lay 0.5 eV too low on silicon, on average, and 0.5 eV too high on germanium. Barriers for holes were 0.7 eV too high on average, and Al₂O₃'s and HfO₂'s on silicon 0.9 to 2.3 eV too high. Nine of the alloy channels weren't compared, SiGe among them. The channel's gap, which the barrier for electrons subtracts, is unchecked, as are the density, the permittivity and the bonds.", "properties": {}}, "caveats": ["By our own rule, a cell is partly crystallised if its cations' strongest Bragg peak is over half a perfect crystal's. Glassy ones have 0.15 to 0.4 of it, and some lie between.", "The hybrid's gaps of these glasses can miss those of real films by about 2 eV either way. Silica's is 9.9 eV against a measured 8.9 (Afanas'ev and Stesmans, 2000)."], "quench_ps": 14.1, "partly_crystallised": false, "density_g_cm3": 5.459, "optical_permittivity_zz": 2.972, "gap_ev": {"r2scan": 4.958, "hse06": 6.094, "dielectric_dependent_pbe0": 7.719, "dielectric_dependent_pbe0_with_vibrations": 7.094}, "cations": {"B": {"anions_around": 3.05, "median_bond_angstrom": 1.374}, "Hf": {"anions_around": 5.9, "median_bond_angstrom": 2.092}}, "largest_force_left_ev_angstrom": 0.038, "structure_from_learned_potential": {"lattice_angstrom": [[11.467, 0.0, 0.0], [0.0, 11.467, 0.0], [0.0, 0.0, 11.467]], "sites_fractional": [["B", 0.3573, 0.3484, 0.8306], ["O", 0.3911, 0.4992, 0.4601], ["O", 0.2178, 0.3116, 0.2352], ["B", 0.8064, 0.5906, 0.8162], ["O", 0.1221, 0.903, 0.5778], ["O", 0.7222, 0.5945, 0.1973], ["O", 0.1749, 0.7713, 0.1843], ["Hf", 0.8981, 0.0469, 0.0925], ["O", 0.3669, 0.3644, 0.7158], ["O", 0.2866, 0.002, 0.653], ["O", 0.9983, 0.4214, 0.716], ["O", 0.3645, 0.176, 0.2677], ["O", 0.671, 0.4525, 0.0258], ["O", 0.9235, 0.8904, 0.7485], ["Hf", 0.7204, 0.4152, 0.2068], ["B", 0.6721, 0.566, 0.6342], ["Hf", 0.0219, 0.0502, 0.5162], ["O", 0.5519, 0.5725, 0.6121], ["B", 0.6681, 0.3051, 0.5746], ["Hf", 0.3466, 0.6168, 0.9618], ["O", 0.7857, 0.2966, 0.5513], ["B", 0.2793, 0.8093, 0.1534], ["B", 0.9124, 0.3861, 0.7836], ["O", 0.5833, 0.2789, 0.4912], ["Hf", 0.1533, 0.4945, 0.1893], ["O", 0.8324, 0.752, 0.2816], ["O", 0.4937, 0.8031, 0.4479], ["O", 0.4792, 0.0599, 0.7117], ["O", 0.8844, 0.2721, 0.8138], ["Hf", 0.6306, 0.6323, 0.0292], ["Hf", 0.5022, 0.3783, 0.0429], ["O", 0.7407, 0.0655, 0.7343], ["O", 0.9965, 0.1071, 0.6739], ["O", 0.7713, 0.6488, 0.9266], ["B", 0.4172, 0.8933, 0.463], ["B", 0.2393, 0.9219, 0.5777], ["O", 0.9551, 0.9702, 0.9485], ["Hf", 0.9954, 0.7811, 0.6351], ["O", 0.4481, 0.007, 0.4481], ["O", 0.349, 0.2687, 0.0784], ["O", 0.9719, 0.7367, 0.0304], ["Hf", 0.4612, 0.3952, 0.5783], ["B", 0.871, 0.5509, 0.5276], ["O", 0.0256, 0.3902, 0.1249], ["O", 0.9588, 0.9271, 0.2153], ["B", 0.3095, 0.2499, 0.1951], ["B", 0.3939, 0.9788, 0.699], ["Hf", 0.0048, 0.7511, 0.1925], ["Hf", 0.0824, 0.4525, 0.5681], ["O", 0.9305, 0.879, 0.4931], ["B", 0.6448, 0.0638, 0.2168], ["O", 0.5632, 0.3539, 0.2057], ["O", 0.752, 0.0139, 0.1914], ["Hf", 0.8363, 0.9361, 0.3537], ["Hf", 0.6117, 0.9643, 0.7711], ["B", 0.2196, 0.6378, 0.7144], ["O", 0.8047, 0.1381, 0.9667], ["Hf", 0.5038, 0.7095, 0.7258], ["O", 0.8326, 0.3223, 0.1028], ["O", 0.5869, 0.2662, 0.943], ["O", 0.2069, 0.5438, 0.644], ["O", 0.3083, 0.8609, 0.5019], ["O", 0.7008, 0.5856, 0.7458], ["O", 0.3239, 0.0772, 0.0031], ["O", 0.5213, 0.6751, 0.8927], ["O", 0.6235, 0.3604, 0.667], ["O", 0.9118, 0.4444, 0.4823], ["O", 0.5477, 0.0352, 0.1549], ["O", 0.7896, 0.3552, 0.3492], ["O", 0.3879, 0.4347, 0.909], ["O", 0.8367, 0.4628, 0.8431], ["O", 0.7533, 0.5613, 0.5437], ["Hf", 0.8948, 0.0742, 0.8034], ["O", 0.3353, 0.7824, 0.0436], ["O", 0.7353, 0.89, 0.9223], ["Hf", 0.4225, 0.9564, 0.0748], ["Hf", 0.8864, 0.7954, 0.897], ["O", 0.8946, 0.0866, 0.4073], ["O", 0.4215, 0.8653, 0.7315], ["O", 0.5423, 0.9316, 0.9397], ["O", 0.4747, 0.5561, 0.0734], ["O", 0.1601, 0.0915, 0.4217], ["O", 0.323, 0.6461, 0.7828], ["O", 0.1925, 0.4488, 0.4188], ["O", 0.0927, 0.2849, 0.5308], ["O", 0.6255, 0.802, 0.0801], ["O", 0.8982, 0.6668, 0.7711], ["O", 0.6373, 0.1386, 0.3066], ["B", 0.9569, 0.299, 0.1219], ["B", 0.7336, 0.6883, 0.2776], ["O", 0.1374, 0.7223, 0.7189], ["O", 0.6378, 0.8133, 0.6986], ["O", 0.3676, 0.2635, 0.4868], ["O", 0.6738, 0.9009, 0.4063], ["B", 0.604, 0.8074, 0.4004], ["O", 0.3216, 0.2402, 0.8737], ["B", 0.3286, 0.1914, 0.9803], ["B", 0.6377, 0.8739, 0.9876], ["Hf", 0.4887, 0.1596, 0.3921], ["B", 0.8278, 0.3558, 0.4585], ["O", 0.9627, 0.6217, 0.5481], ["O", 0.6365, 0.706, 0.3432], ["O", 0.3021, 0.542, 0.2749], ["O", 0.2105, 0.5546, 0.0394], ["B", 0.3002, 0.5032, 0.3852], ["O", 0.341, 0.8927, 0.2119], ["O", 0.9891, 0.1857, 0.1307], ["Hf", 0.2116, 0.2519, 0.4126], ["Hf", 0.7544, 0.3047, 0.9371], ["O", 0.0321, 0.5938, 0.2543]]}, "structure_after_r2scan": {"lattice_angstrom": [[11.591, -0.047, 0.117], [-0.047, 11.403, 0.461], [0.117, 0.461, 11.311]], "sites_fractional": [["B", 0.365, 0.3495, 0.8445], ["O", 0.3817, 0.4737, 0.451], ["O", 0.2421, 0.3241, 0.2457], ["B", 0.8022, 0.5975, 0.814], ["O", 0.1218, 0.9079, 0.5658], ["O", 0.7113, 0.6007, 0.1947], ["O", 0.1619, 0.7825, 0.1659], ["Hf", 0.8864, 0.0508, 0.0851], ["O", 0.3816, 0.3735, 0.7276], ["O", 0.2948, 0.9993, 0.621], ["O", 0.0071, 0.4418, 0.7277], ["O", 0.3717, 0.1796, 0.3076], ["O", 0.6678, 0.4612, 0.025], ["O", 0.9293, 0.9009, 0.7365], ["Hf", 0.7252, 0.4196, 0.2059], ["B", 0.6793, 0.5604, 0.6294], ["Hf", 0.0094, 0.0487, 0.5098], ["O", 0.5618, 0.5634, 0.6042], ["B", 0.6751, 0.296, 0.5826], ["Hf", 0.3429, 0.6168, 0.9586], ["O", 0.7927, 0.2944, 0.5587], ["B", 0.2747, 0.7972, 0.1462], ["B", 0.9161, 0.399, 0.7879], ["O", 0.5943, 0.2701, 0.4993], ["Hf", 0.1475, 0.4949, 0.2014], ["O", 0.8207, 0.7478, 0.2843], ["O", 0.4951, 0.7718, 0.485], ["O", 0.4974, 0.0559, 0.6284], ["O", 0.8829, 0.2823, 0.8107], ["Hf", 0.6212, 0.639, 0.024], ["Hf", 0.5028, 0.3801, 0.0551], ["O", 0.7375, 0.075, 0.7166], ["O", 0.9832, 0.1272, 0.6527], ["O", 0.7634, 0.6551, 0.9194], ["B", 0.4108, 0.858, 0.4679], ["B", 0.238, 0.9111, 0.5682], ["O", 0.9371, 0.9778, 0.9392], ["Hf", 0.9944, 0.7779, 0.6348], ["O", 0.4373, 0.9671, 0.4241], ["O", 0.3658, 0.2511, 0.0986], ["O", 0.9545, 0.7415, 0.0295], ["Hf", 0.4703, 0.3837, 0.5807], ["B", 0.8823, 0.5484, 0.5272], ["O", 0.0215, 0.3817, 0.1585], ["O", 0.9473, 0.928, 0.2139], ["B", 0.3246, 0.2473, 0.2188], ["B", 0.4053, 0.9782, 0.6555], ["Hf", 0.9958, 0.755, 0.1901], ["Hf", 0.0982, 0.464, 0.5773], ["O", 0.9289, 0.871, 0.4881], ["B", 0.6341, 0.0597, 0.2256], ["O", 0.5723, 0.3542, 0.216], ["O", 0.7433, 0.018, 0.1962], ["Hf", 0.8263, 0.9305, 0.3555], ["Hf", 0.6106, 0.9645, 0.7448], ["B", 0.2267, 0.6497, 0.7059], ["O", 0.7881, 0.1426, 0.9617], ["Hf", 0.5096, 0.7073, 0.7055], ["O", 0.8331, 0.3278, 0.0989], ["O", 0.582, 0.2773, 0.949], ["O", 0.2214, 0.5657, 0.6274], ["O", 0.3027, 0.8277, 0.5156], ["O", 0.7012, 0.5871, 0.7407], ["O", 0.3288, 0.0653, 0.024], ["O", 0.5209, 0.6779, 0.8795], ["O", 0.6297, 0.3461, 0.6765], ["O", 0.9265, 0.442, 0.4898], ["O", 0.5436, 0.0347, 0.1575], ["O", 0.7986, 0.371, 0.3544], ["O", 0.384, 0.4357, 0.9208], ["O", 0.837, 0.4704, 0.846], ["O", 0.7646, 0.5537, 0.5422], ["Hf", 0.8856, 0.0914, 0.7908], ["O", 0.332, 0.7757, 0.0361], ["O", 0.7241, 0.8915, 0.9039], ["Hf", 0.4341, 0.9393, 0.0817], ["Hf", 0.8781, 0.8047, 0.8889], ["O", 0.8797, 0.0821, 0.4032], ["O", 0.4355, 0.8757, 0.7177], ["O", 0.5372, 0.9542, 0.918], ["O", 0.4702, 0.5574, 0.0747], ["O", 0.1344, 0.1343, 0.423], ["O", 0.3281, 0.6554, 0.7729], ["O", 0.1809, 0.4568, 0.4044], ["O", 0.1563, 0.3081, 0.5857], ["O", 0.599, 0.8135, 0.0672], ["O", 0.8941, 0.6759, 0.7653], ["O", 0.6229, 0.1193, 0.3228], ["B", 0.9535, 0.2984, 0.1243], ["B", 0.7225, 0.6851, 0.279], ["O", 0.1377, 0.7232, 0.7209], ["O", 0.6448, 0.8141, 0.6873], ["O", 0.3808, 0.2424, 0.5223], ["O", 0.6691, 0.8795, 0.4243], ["B", 0.6009, 0.7858, 0.4189], ["O", 0.3334, 0.237, 0.8912], ["B", 0.3397, 0.1813, 0.0014], ["B", 0.6247, 0.8865, 0.9683], ["Hf", 0.491, 0.1313, 0.4353], ["B", 0.8373, 0.3609, 0.4647], ["O", 0.9669, 0.6258, 0.5445], ["O", 0.6252, 0.696, 0.3482], ["O", 0.2976, 0.5695, 0.2705], ["O", 0.2063, 0.5534, 0.0416], ["B", 0.2967, 0.51, 0.3761], ["O", 0.3458, 0.8587, 0.215], ["O", 0.9839, 0.1865, 0.1075], ["Hf", 0.232, 0.2695, 0.4381], ["Hf", 0.7473, 0.313, 0.9354], ["O", 0.0252, 0.5957, 0.256]]}, "run_times": ["r²SCAN and HSE06 on the channel's crystal in our DFT code (8 atoms): 227 s on 16 vCPUs (AMD EPYC).", "melt, quench and vibrations of the glass with PET-MAD, 6 runs (110 atoms): 899 to 1,088 s each on 4 vCPUs (Intel Xeon).", "r²SCAN relaxation of the glass in our DFT code, 6 runs (110 atoms): 247 to 1,365 s each on 16 vCPUs (AMD EPYC, Intel Xeon).", "levels of the glass in our DFT code, once with HSE06 and twice with dielectric-dependent PBE0, 6 runs (110 atoms): 320 to 625 s each on 16 vCPUs (AMD EPYC, Intel Xeon).", "melt and quench of the insulator on the channel with PET-MAD, 10 runs (236 atoms): 1,027 to 1,796 s each on 16 vCPUs (AMD EPYC).", "r²SCAN relaxation of the stack in our DFT code, 10 runs (236 atoms): 247 to 826 s each on 16 vCPUs (AMD EPYC, Intel Xeon)."]}